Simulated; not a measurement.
{"formula": "IrSn2", "space_group": "Fm-3m", "property": "relaxed structure and ground state", "method": {"name": "PBE", "program": "dft", "in_general": "The crystal is relaxed with density functional theory in a plane-wave PAW code, using PBE, a GGA functional, with spin. DFT starts from a learned potential's guess (PET-MAD or PET-OMat) where that lies near the starting structure, and from the starting structure too where the guess goes far. A few collinear magnetic orders are tried wherever a moment survives, and the relaxation keeps the starting symmetry unless such an order lowers it. All this is at 0 K, for perfectly ordered crystals, without zero-point energy, spin–orbit coupling, a Hubbard U or long-range dispersion forces."}, "structure": {"cell": {"a": 6.434}, "sites": [["Ir", "4a", 0, 0, 0], ["Sn", "8c", 0.25, 0.25, 0.25]], "relaxed_in": "PBE", "starting_structure": "a measured one from the Crystallography Open Database", "before_relaxation": {"space_group": "Fm-3m", "cell": {"a": 6.338}, "sites": [["Ir", "4a", 0, 0, 0], ["Sn", "8c", 0.25, 0.25, 0.25]]}}, "values": {"volume_Å3_per_atom": 22.2, "density_g_per_cm3": 10.71, "formation_energy_eV_per_atom": -0.269, "band_gap_eV": 0.0, "magnetic_order": "none"}, "measured": ["Measured at an unlisted temperature: a = 6.338 Å (Wyckoff, Crystal Structures, volume 1, 1963; COD 9009019). The relaxed volume is 4.6% larger."], "notes_on_the_results": {"notes": ["Relaxed IrSn₂: space group Fm-3m, 3 atoms in the primitive cell, 22.20 Å³ per atom, 10.71 g/cm³", "Neighbours: Ir has 8 Sn at 2.79 Å [cube]. Sn has 4 Ir at 2.79 Å and 6 Sn at 3.22 Å.", "Formation energy: −0.269 eV per atom, from fcc Ir (space group Fm-3m) and grey Sn (space group Fd-3m).", "Magnetism: no moments. No lower state came from starting with parallel spins.", "Band gap (PBE): none, so it is a metal. The density of states at the Fermi level, averaged over about 0.1 eV, is 0.48 per eV per atom."]}, "run_times": {"this_calculation": ["PBE single point, 4 runs (3 atoms): from 4 s (5×5×5 k-mesh, spin-polarised) to 4 s (8×8×8 k-mesh, spin-polarised, light settings) on 4 vCPUs (Intel Xeon), summing to 16 s.", "PBE relaxation, 2 runs (3 atoms): 4 s (8×8×8 k-mesh, 5 steps) and 8 s (15×15×15 k-mesh, 4 steps) on 4 vCPUs (Intel Xeon).", "PBE single point with band energies (3 atoms, 9×9×9 k-mesh, bands at 132 k-points): 5 s on 4 vCPUs (Intel Xeon).", "Together these used 2.2 vCPU-minutes."]}}